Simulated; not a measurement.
{"formula": "Y3IrAgAuIn3", "space_group": "P-6", "property": "relaxed structure and formation energy", "method": {"name": "r²SCAN", "program": "dft", "known_error": "On alloys and other crystals with few anions or none in our tests, it missed measured formation enthalpies by 0.05 eV per atom and volumes by 1.5% on average. Its competing phases and elements may have used any of our builds. Put on one zero, their energies agreed within 0.13 meV per atom in nine of ten, but about one magnetic run in fifty ended in another state."}, "notes": ["A learned potential took the relaxation's first steps, and DFT finished it. No distortion of lower symmetry was looked for, except any that an order of spins or orbitals brings, so the crystal may be unstable against one.", "The values with spin–orbit coupling rest on a further run, with no atom moved. All the others leave it out.", "The hull is built from a list of measured and predicted phases of these elements, in the same method. Most of those were relaxed by a learned potential and then loosely by DFT, which in a few left the potential's cell as it was.", "In our tests the cohesive energies of 22 transition metals missed by 0.4 eV per atom on average, and a compound carries its elements' errors in proportion.", "The states at the Fermi level are averaged over about 0.1 eV.", "Our list of phases has no other structure of this formula, so none was compared."], "values": {"formation_energy_eV_per_atom": -0.767, "energy_above_hull_meV_per_atom": 0, "cohesive_energy_eV_per_atom": 4.43, "band_gap_eV": 0.0, "states_at_fermi_level_per_eV_per_atom": 0.5, "unenhanced_sommerfeld_coefficient_mJ_per_K2_per_mol_of_atoms": 1.17, "density_g_per_cm3": 9.16, "volume_Å3_per_atom": 22.32, "magnetic_order": "none", "formation_energy_with_spin_orbit_eV_per_atom": -0.773, "band_gap_with_spin_orbit_eV": 0.0, "states_at_fermi_level_with_spin_orbit_per_eV_per_atom": 0.47, "dimensions_of_bonding": 3, "is_polar": false, "nearest_neighbours_Å": {"Ag–In": 2.82, "Au–In": 2.9, "Ir–In": 2.9, "Y–Ir": 2.93}, "neighbours": {"Y": "2 Ir at 2.93 Å, 2 Au at 3.14 Å, 6 In (2 at 3.17, 2 at 3.32 and 2 at 3.47 Å) and 1 Ag at 3.20 Å", "Ir": "3 In at 2.90 Å and 6 Y at 2.93 Å", "Ag": "6 In at 2.82 Å and 3 Y at 3.20 Å", "Au": "3 In at 2.90 Å and 6 Y at 3.14 Å", "In": "2 Ag at 2.82 Å, 1 Au at 2.90 Å, 1 Ir at 2.90 Å and 6 Y (2 at 3.17, 2 at 3.32 and 2 at 3.47 Å)"}, "shortest_distances_of_other_pairs_Å": {"In–In": 3.63, "Y–Y": 3.78, "Ir–Ir": 3.78, "Ag–Ag": 3.78, "Au–Au": 3.78}, "lowest_mixture_of_other_formulas": [{"formula": "Y3AgAu2In3", "space_group": "P-62m", "share_of_atoms": 0.5, "formation_energy_eV_per_atom": -0.769, "structure_is_from": "OQMD"}, {"formula": "Y3Ir2In4", "space_group": "P-6", "share_of_atoms": 0.25, "formation_energy_eV_per_atom": -0.767, "structure_is_by_analogy": true}, {"formula": "Y2Ir2In", "space_group": "Immm", "share_of_atoms": 0.139, "formation_energy_eV_per_atom": -0.849, "structure_is_from": "OQMD"}, {"formula": "YAg2In", "space_group": "Fm-3m", "share_of_atoms": 0.111, "formation_energy_eV_per_atom": -0.41, "structure_is_from": "the Materials Project"}], "energy_above_that_mixture_meV_per_atom": -28}, "structure": {"cell": {"a": 7.832, "c": 3.781}, "sites": [["Y", "3j", 0.3121, 0.0647, 0], ["Ir", "1b", 0, 0, 0.5], ["Ag", "1c", "1/3", "2/3", 0], ["Au", "1f", "2/3", "1/3", 0.5], ["In", "3k", 0.0654, 0.6663, 0.5]], "relaxed_in": "r²SCAN", "before_relaxation": {"source": "a calculated one from the Open Quantum Materials Database", "space_group": "P-6", "cell": {"a": 7.895, "c": 3.793}, "sites": [["Y", "3j", 0.3111, 0.0628, 0], ["Ir", "1b", 0, 0, 0.5], ["Ag", "1c", "1/3", "2/3", 0], ["Au", "1f", "2/3", "1/3", 0.5], ["In", "3k", 0.0639, 0.6664, 0.5]]}}, "notes_on_the_results": {"notes": ["The formation energy is relative to hcp Y (ferromagnetic in r²SCAN, unlike the real metal; the moments lower that metal by about 40 meV per Y atom), fcc Ir, fcc Ag, fcc Au and tetragonal In.", "No lower state came from starting with parallel spins."]}, "run_times": {"relaxation_and_ground_state": ["The learned potential PET-MAD, first guess at the structure, which DFT may not use (9 atoms): 16 s on 4 vCPUs (AMD EPYC).", "r²SCAN single point, 5 runs (9 atoms): from 9 s (225 k-points, light settings) to 25 s (637 k-points) on 4 vCPUs (AMD EPYC), summing to 88 s.", "r²SCAN relaxation, 2 runs (9 atoms, 6 steps): 16 s (250 k-points) and 20 s (637 k-points) on 16 vCPUs (AMD EPYC).", "r²SCAN single point with band energies (9 atoms, 275 k-points, bands at 152 k-points): 15 s on 16 vCPUs (AMD EPYC).", "r²SCAN single point with density of states (9 atoms, 128 k-points, 1,024-point k-mesh for the density of states): 12 s on 16 vCPUs (AMD EPYC).", "r²SCAN+SOC single point with density of states (9 atoms, 128 k-points, 1,024-point k-mesh for the density of states): 27 s on 16 vCPUs (AMD EPYC).", "Together these used 31 vCPU-minutes."]}}